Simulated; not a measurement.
{"formula": "K3Cu3Th2S7", "space_group": "Cmcm", "property": "relaxed structure and ground state", "method": {"name": "PBE", "program": "dft", "in_general": "The crystal is relaxed with density functional theory in a plane-wave PAW code, using PBE, a GGA functional, with spin. DFT starts from a learned potential's guess (PET-MAD or PET-OMat) where that lies near the starting structure, and from the starting structure too where the guess goes far. A few collinear magnetic orders are tried wherever a moment survives, and the relaxation keeps the starting symmetry unless such an order lowers it. All this is at 0 K, for perfectly ordered crystals, without zero-point energy, spin–orbit coupling, a Hubbard U or long-range dispersion forces.", "caveats": ["Its structure was published in Pbcn, which lies within 0.1 Å of Cmcm, the group used here."]}, "notes": ["Thorium has no stable isotope, so this crystal is radioactive."], "structure": {"cell": {"a": 4.072, "b": 14.418, "c": 24.725}, "sites": [["K", "4c", 0, 0.0684, 0.25], ["K", "8f", 0, 0.4525, 0.5633], ["Cu", "4c", 0, 0.3396, 0.25], ["Cu", "8f", 0, 0.2631, 0.0376], ["Th", "8f", 0, 0.191, 0.6418], ["S", "4c", 0, 0.7489, 0.25], ["S", "8f", 0, 0.1434, 0.5321], ["S", "8f", 0, 0.1833, 0.1203], ["S", "8f", 0, 0.4319, 0.1725]], "relaxed_in": "PBE", "starting_structure": "a calculated one from the Materials Project", "before_relaxation": {"space_group": "Cmcm", "cell": {"a": 4.068, "b": 14.262, "c": 24.76}, "sites": [["K", "4c", 0, 0.0692, 0.25], ["K", "8f", 0, 0.4539, 0.5622], ["Cu", "4c", 0, 0.3406, 0.25], ["Cu", "8f", 0, 0.2633, 0.0376], ["Th", "8f", 0, 0.1908, 0.6419], ["S", "4c", 0, 0.7488, 0.25], ["S", "8f", 0, 0.1426, 0.5326], ["S", "8f", 0, 0.1825, 0.12], ["S", "8f", 0, 0.4334, 0.1726]]}}, "values": {"volume_Å3_per_atom": 24.19, "density_g_per_cm3": 4.56, "formation_energy_eV_per_atom": -1.338, "band_gap_eV": 1.41, "least_direct_gap_eV": 1.41, "magnetic_order": "none"}, "measured": ["Measured at an unlisted temperature, in space group Pbcn: a = 4.051 Å, b = 14.023 Å and c = 24.633 Å (Selby et al., Inorganic Chemistry, 2005; COD 4309517). The relaxed volume is 3.7% larger. The relaxed crystal is more symmetric than the measured one: its cell's shape differs by strains of up to 1.6%, and its atoms are displaced by up to 0.08 Å. The measured crystal has twice as many atoms in its primitive cell."], "notes_on_the_results": {"notes": ["Relaxed K₃Cu₃Th₂S₇: space group Cmcm, 30 atoms in the primitive cell, 24.19 Å³ per atom, 4.56 g/cm³", "Neighbours: K1 has 8 S (2 at 3.30, 4 at 3.42 and 2 at 3.61 Å). K2 has 7 S at 3.16 to 3.51 Å and 1 K at 3.42 Å. Cu1 has 4 S (2 at 2.33 and 2 at 2.42 Å) and 4 Th at 3.39 Å [CuS₄ tetrahedron, angles 108 to 115°]. Cu2 has 4 S (1 at 2.35 and 3 at 2.44 Å), 2 Cu at 2.78 Å and 2 Th at 3.35 Å [CuS₄ tetrahedron, angles 106 to 113°]. Th has 6 S (2 at 2.78, 3 at 2.80 and 1 at 2.81 Å) and 4 Cu (2 at 3.35 and 2 at 3.39 Å) [ThS₆ octahedron, angles 86 to 96°]. S1 has 2 Cu at 2.42 Å (115° apart), 2 Th at 2.81 Å and 2 K at 3.30 Å. S2 has 3 Cu at 2.44 Å, 1 Th at 2.80 Å and 4 K (2 at 3.41 and 2 at 3.51 Å). S3 has 1 Cu at 2.35 Å, 2 Th at 2.78 Å and 3 K (2 at 3.16 and 1 at 3.61 Å). S4 has 1 Cu at 2.33 Å, 2 Th at 2.80 Å and 3 K (1 at 3.17 and 2 at 3.42 Å). The shortest K–Cu distance is 3.70 Å.", "Formation energy: −1.338 eV per atom, from bcc K (space group Im-3m), fcc Cu (space group Fm-3m), fcc Th (space group Fm-3m) and orthorhombic S₈ (space group Fddd).", "Magnetism: no moments survive from a start with parallel spins.", "Band gap (PBE): 1.41 eV, direct, at the zone-boundary point k = (0, 1, 0). Here k is in the reciprocal axes of the conventional cell."]}, "run_times": {"this_calculation": ["The learned potential PET-MAD, first guess at the structure, which DFT may not use (30 atoms): 20 s on 4 vCPUs (AMD EPYC).", "PBE single point, 2 runs (30 atoms): 28 s (20 k-points, spin-polarised) and 28 s (54 k-points) on 4 vCPUs (AMD EPYC).", "PBE relaxation (30 atoms, 20 k-points, 6 steps): 14 s on 16 vCPUs (AMD EPYC).", "PBE single point with band energies (30 atoms, 20 k-points, bands at 44 k-points): 17 s on 16 vCPUs (AMD EPYC).", "PBE single point with band energies, 2 runs (30 atoms, 20 k-points): 17 s (bands at 7 k-points) and 18 s (bands at 9 k-points) on 4 vCPUs (AMD EPYC).", "Together these used 16 vCPU-minutes."]}}